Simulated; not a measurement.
{"formula": "InAs", "space_group": "F-43m", "property": "the gap and the moments in a hybrid functional", "method": {"name": "a hybrid functional, starting from the crystal as relaxed in r²SCAN+rVV10", "program": "dft", "settings": {"hybrid": "r2SCANh"}, "run_in": "r²SCANh", "as_run": ["The DFT code calculated the crystal as relaxed in r²SCAN+rVV10, with no atom moved, in r²SCANh, which has 10% exact exchange at every range, with the rest of exchange and correlation from r²SCAN."], "in_general": "Bands and any moments are made self-consistent in the hybrid from the ground state's magnetic order, with atoms held and without spin–orbit coupling. The less a crystal screens, the more exact exchange it needs. In our tests against 125 nonmagnetic solids' measured gaps, HSE06 was mostly nearer where PBE0 gave under 5 eV, which averaged 0.5 too wide. PBE0 was nearer above. Beyond 6.5 eV both fell short. The DFT code gives the levels and the moments, and our own scripts find the band edges among them."}, "notes": ["The DFT code calculated the crystal as relaxed in r²SCAN+rVV10, with no atom moved, in r²SCANh, which has 10% exact exchange at every range, with the rest of exchange and correlation from r²SCAN."], "structure": {"cell": {"a": 6.083}, "sites": [["In", "4a", 0, 0, 0], ["As", "4c", 0.25, 0.25, 0.25]], "relaxed_in": "r²SCAN+rVV10", "starting_structure": "a measured one from the Crystallography Open Database"}, "values": {"band_gap_by_r²SCANh_in_eV": 0.55}, "notes_on_the_results": {"notes": ["Band gap (r²SCANh): 0.55 eV, direct, at Γ. r²SCAN+rVV10's own gap is 0.13 eV, and direct."]}, "run_times": {"this_calculation": ["r²SCANh single point (2 atoms, 7×7×7 k-mesh): 20 s on 16 vCPUs (Intel Xeon).", "r²SCANh single point with band energies, 2 runs (2 atoms, 7×7×7 k-mesh): 7 s (bands at 1 k-point) and 37 s (bands at 2 k-points) on 16 vCPUs (Intel Xeon).", "Together these used 17 vCPU-minutes."]}}